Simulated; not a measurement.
{"formula": "Ca5RhAu4", "space_group": "P4/mmm", "property": "Bader charges", "method": {"name": "r²SCAN, with Bader's analysis of the density", "program": "our DFT code", "known_error": "In our tests on over 100 crystals, our DFT code's and VASP's mean charges of an element differed by 0.01 e in the median, and by about 0.3 e at most, in perchlorates, where our DFT code's match a calculation with all the electrons."}, "notes": ["Sites are numbered by element in the order of the structure's list, and are given only where an element's atoms differ by 0.05 e or more.", "A Bader charge is not an oxidation state: in a salt it's usually smaller, and in an alloy it also counts how the atoms share the space.", "Our own script averages the atoms' charges, and gives any maximum of the density on a bond between two like atoms of a non-metal or metalloid to those atoms.", "Electrons between the atoms, as in an electride, count as an atom's unless the density has a maximum there.", "The values leave out spin–orbit coupling."], "structure": {"cell": {"a": 3.557, "c": 17.897}, "sites": [["Ca", "1a", 0, 0, 0], ["Ca", "2g", 0, 0, 0.2041], ["Ca", "2g", 0, 0, 0.4093], ["Rh", "1d", 0.5, 0.5, 0.5], ["Au", "2h", 0.5, 0.5, 0.1022], ["Au", "2h", 0.5, 0.5, 0.307]], "relaxed_in": "r²SCAN", "starting_structure": "a calculated one from the Alexandria database"}, "values": {"mean_charges_e": {"Ca": 1.36, "Rh": -1.46, "Au": -1.34}, "charges_of_unlike_sites_e": {"Ca1": 1.38, "Ca2": 1.39, "Ca3": 1.32, "Au1": -1.38, "Au2": -1.29}, "mean_basin_volumes_Å3": {"Ca": 13.5, "Rh": 29.4, "Au": 32.4}}, "ground_state": {"method": "r²SCAN", "program": "our DFT code", "energy_above_hull_meV_per_atom": 48, "magnetic_order": "none"}, "run_times": {"this_property": ["Our DFT code, r²SCAN single point with Bader charges (10 atoms, 392 k-points): 28 s on 4 vCPUs (AMD EPYC)."]}}